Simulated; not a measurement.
{"material": "amorphous SiO₂/largely crystalline HfO₂ with an oxide layer of 75% Tb and 25% Ti", "family": "dipole layers between amorphous silica and largely crystalline hafnia", "design": {"dopant": "Ti", "codopant": "Tb", "share": 75}, "added_cations_1e14_per_cm2": {"Tb": 5.44, "Ti": 1.81}, "method": "Learned potentials made this structure. NEP89 quenched the two films, and PET-MAD relaxed them, and then, with every mass set to 25 u, melted the middle of the stack at 5000 K, held it at 3200 K for 4.5 ps, cooled it to 1400 K in 9 ps and then to 100 K, and relaxed it. r²SCAN in our DFT code at 500 eV (PAW, Γ point, dipole correction) then relaxed it for up to 12 steps, towards 0.12 eV/Å. Atoms tagged 0 stayed where the potentials put them, and those tagged 2 moved as one body. The undoped stacks' and crystalline oxides' values were calculated beforehand in our DFT code, with the same PAW files. A threshold shift is the vacuum step of a blank, which is the same stack with a layer of HfO₂, less this stack's. The learned potential is poor for open 4f shells, so it melted Y in place of Tb, and only the DFT relaxation tells the two apart. There Tb is trivalent, with its 4f electrons held in the core, so their levels are left out of the gap.", "check_against_measurements": "This method missed its check: for six elements, differences between mean shifts were 0.32 V off, where 0.25 was allowed and predicting no change gives 0.44. That supports a large change's direction, and not its size. The other quantities are unchecked. No measured shift was compared for Tb. Measured with Ti alone, in other stacks: about +0.25 V for 1 nm of its oxide (Maeng et al., Applied Physics Letters 96, 082905, 2010).", "limits": "There is no silicon channel, gate metal or fixed charge, and the layer was put at the interface by hand. The potentials have no explicit long-range electrostatics. PET-MAD's energies favour large dipoles more than r²SCAN's do, so it probably exaggerates differences between layers. The slab's free faces can set its gap. The melt's height is fixed by an assumed volume for each oxide, which the added thickness mostly repeats.", "note": "This is one small glass. Its step scatters from glass to glass by 0.6 to 1.2 V, depending on the layer, so only the mean of many is a prediction. A state's shares are as our DFT code divides it among the atoms, and another division would give other shares.", "caution": "Some of these results are doubtful; see the notes after them.", "zero_of_the_shifts": "The blank only adds HfO₂ to HfO₂, which should shift nothing, yet its vacuum step lies 0.26 ± 0.05 V from that of the stack with no layer, for an unknown cause. So the zero of these shifts is unsure by about that much, and those from the blank were mostly more negative than the measured ones. This layer's mean shift is negative from the blank and positive from the stack with no layer, so the calculation doesn't show which way it moves a threshold.", "threshold_shift_of_all_cells_V": {"mean": -0.257, "standard_error": 0.068, "cells": 128, "mean_from_the_stack_with_no_layer": 0.008}, "r2SCAN": {"vacuum_step_hafnia_less_silica_eV": -1.167, "slab_gap_eV": 3.625, "highest_filled_state_shares": {"O": 0.95, "Si": 0.02, "Hf": 0.02, "Tb": 0.01, "Ti": 0.0}, "lowest_empty_state_shares": {"O": 0.19, "Si": 0.0, "Hf": 0.03, "Tb": 0.02, "Ti": 0.76}, "threshold_shift_V": -0.404, "largest_force_left_eV_per_angstrom": 0.086, "dopants": {"Tb": {"effective_coordination_number": 5.28, "oxygen_bond_angstrom": 2.277, "share_of_its_oxygens_on_Si": 0.41, "share_of_its_oxygens_on_Hf": 0.48}, "Ti": {"effective_coordination_number": 4.0, "oxygen_bond_angstrom": 1.862, "share_of_its_oxygens_on_Si": 0.1, "share_of_its_oxygens_on_Hf": 0.6}}, "Si_O_Si_bridges": 43, "oxygens_on_one_Si": 10, "O_O_bonds": 0}, "structure_from_the_learned_potentials": {"cell_angstrom": [10.5, 10.5, 29.0], "elements": "O Si Si O O Si Si O O Si O O O O O O Si Si O O O O O Si O O O O O Si O O Si Si Si O O O O O Si O Si O O Si O Si O O O O O O Si Si Si O Si O Si O O O O O Si Si Si O O O O O O O Hf O O Hf Hf O Hf O Hf O O Hf O O O Hf O O Hf O Hf O O Hf O O O O Hf O O O Hf Hf O O O Hf O Hf O Hf O O O Hf O Hf O Hf O O O Hf O O Hf O O Hf O Hf O O O Hf O O Tb O O Ti O Tb Ti O O O O O O Tb Tb Tb O O O Tb O", "tags": "011101101001001000001100111100000101100011010011010001100011010011011000122121121211212112122221111211222212211222212111211221121211122122112122111111111111111111111", "positions_angstrom": [[3.617, 1.126, 7.323], [0.875, 0.531, 11.437], [9.674, 9.245, 13.545], [7.863, 0.728, 10.109], [2.63, 7.328, 5.496], [6.688, 4.806, 10.845], [2.949, 2.405, 11.506], [6.095, 4.151, 5.733], [8.333, 6.649, 16.365], [1.507, 3.139, 6.119], [9.418, 0.23, 5.95], [2.117, 7.998, 10.097], [2.141, 4.634, 5.88], [0.182, 6.115, 5.942], [6.096, 3.402, 10.203], [10.441, 2.784, 5.787], [6.279, 2.517, 5.924], [1.749, 6.162, 6.272], [7.219, 9.412, 6.802], [8.988, 1.961, 7.873], [4.035, 1.626, 12.384], [2.24, 10.216, 11.088], [2.459, 2.173, 5.222], [8.832, 9.543, 6.903], [1.195, 5.427, 13.302], [2.786, 8.358, 12.866], [8.256, 7.832, 10.419], [3.779, 5.752, 13.85], [9.32, 8.074, 6.507], [2.61, 7.685, 8.592], [4.846, 8.746, 6.263], [6.202, 2.205, 7.522], [6.778, 5.261, 6.724], [7.419, 5.37, 13.712], [9.443, 6.507, 6.878], [10.469, 0.952, 10.149], [8.186, 9.429, 13.014], [1.699, 2.822, 7.714], [9.465, 6.393, 8.51], [7.808, 2.2, 5.472], [10.318, 6.16, 12.842], [5.812, 6.181, 10.565], [3.26, 8.761, 6.04], [10.261, 6.361, 11.23], [5.09, 1.649, 5.207], [9.194, 1.832, 6.248], [2.893, 1.967, 9.927], [2.9, 8.758, 11.339], [9.324, 9.931, 8.401], [8.187, 5.123, 10.347], [3.969, 6.852, 8.906], [2.619, 8.9, 7.517], [6.53, 4.688, 8.224], [0.122, 10.168, 12.59], [2.673, 4.686, 13.333], [3.077, 2.262, 8.35], [6.088, 8.315, 7.169], [6.265, 6.781, 6.679], [9.054, 6.479, 10.099], [1.48, 1.883, 12.135], [3.602, 1.123, 5.692], [2.935, 4.012, 11.846], [8.343, 5.433, 6.379], [1.749, 6.509, 7.88], [10.274, 7.653, 13.647], [1.56, 9.449, 16.496], [5.746, 3.326, 8.601], [9.144, 0.866, 9.157], [5.119, 7.409, 9.844], [5.972, 8.356, 8.802], [3.092, 10.142, 5.19], [4.138, 3.494, 8.45], [6.824, 9.658, 16.289], [0.254, 7.914, 21.787], [0.303, 9.665, 23.742], [9.276, 9.791, 19.919], [1.669, 9.664, 22.267], [9.229, 8.196, 18.024], [9.411, 2.623, 19.818], [6.918, 2.657, 22.285], [10.384, 7.996, 19.759], [5.506, 0.912, 21.797], [5.233, 0.892, 19.711], [5.084, 6.774, 15.947], [9.51, 4.408, 23.377], [1.406, 4.333, 18.19], [8.362, 9.661, 23.807], [10.498, 4.452, 19.658], [6.603, 2.669, 20.095], [8.029, 4.407, 21.999], [2.928, 3.526, 14.472], [6.918, 6.158, 22.285], [3.104, 9.662, 23.801], [8.364, 6.161, 23.807], [1.669, 2.663, 22.264], [6.634, 9.682, 20.06], [5.201, 7.866, 19.642], [3.889, 0.756, 17.901], [6.857, 4.552, 14.976], [6.921, 9.659, 22.281], [1.37, 9.695, 20.078], [1.228, 7.796, 18.314], [5.548, 2.657, 23.758], [5.502, 4.406, 21.799], [1.668, 6.164, 22.267], [2.784, 7.914, 21.983], [6.62, 6.134, 20.118], [8.032, 7.909, 21.994], [9.508, 7.91, 23.377], [5.287, 4.414, 19.611], [4.104, 6.09, 19.711], [5.504, 7.903, 21.798], [8.362, 2.657, 23.811], [9.51, 0.91, 23.376], [5.548, 6.155, 23.758], [2.58, 9.571, 18.412], [0.252, 4.412, 21.786], [2.616, 2.693, 18.452], [7.018, 6.96, 13.852], [3.761, 7.963, 18.091], [0.305, 2.663, 23.743], [7.933, 6.116, 18.363], [4.088, 2.64, 19.8], [4.251, 4.411, 23.379], [5.547, 9.659, 23.748], [2.563, 6.14, 18.267], [1.098, 1.442, 15.328], [2.786, 0.911, 21.981], [1.319, 1.007, 18.1], [4.251, 7.91, 23.379], [1.4, 6.083, 20.107], [9.255, 0.734, 17.709], [10.458, 0.935, 19.677], [2.782, 4.416, 21.983], [0.304, 6.161, 23.744], [7.814, 9.686, 18.331], [0.257, 0.917, 21.785], [4.252, 0.91, 23.378], [3.88, 4.289, 17.788], [1.436, 2.635, 20.121], [8.035, 0.91, 21.991], [6.786, 7.671, 15.695], [3.105, 2.662, 23.794], [3.105, 6.164, 23.798], [4.813, 4.492, 15.58], [9.832, 9.603, 15.159], [6.488, 0.901, 18.085], [5.254, 0.396, 16.433], [6.566, 4.551, 18.057], [7.223, 9.483, 11.119], [0.335, 0.337, 16.36], [6.693, 4.649, 12.437], [9.334, 6.251, 19.869], [9.053, 5.337, 13.443], [9.186, 4.521, 18.075], [4.102, 9.669, 19.899], [6.636, 7.862, 18.165], [7.916, 2.727, 18.247], [3.339, 7.676, 14.888], [0.05, 7.594, 16.27], [2.017, 6.529, 16.26], [5.007, 1.958, 15.634], [4.168, 9.915, 15.372], [3.152, 1.35, 14.304], [4.57, 8.565, 10.908]]}, "structure_after_r2SCAN": {"cell_angstrom": [10.5, 10.5, 29.0], "elements": "O Si Si O O Si Si O O Si O O O O O O Si Si O O O O O Si O O O O O Si O O Si Si Si O O O O O Si O Si O O Si O Si O O O O O O Si Si Si O Si O Si O O O O O Si Si Si O O O O O O O Hf O O Hf Hf O Hf O Hf O O Hf O O O Hf O O Hf O Hf O O Hf O O O O Hf O O O Hf Hf O O O Hf O Hf O Hf O O O Hf O Hf O Hf O O O Hf O O Hf O O Hf O Hf O O O Hf O O Tb O O Ti O Tb Ti O O O O O O Tb Tb Tb O O O Tb O", "tags": "011101101001001000001100111100000101100011010011010001100011010011011000122121121211212112122221111211222212211222212111211221121211122122112122111111111111111111111", "positions_angstrom": [[3.617, 1.126, 7.323], [0.85, 0.583, 11.278], [9.579, 9.265, 13.279], [7.91, 0.744, 10.112], [2.63, 7.328, 5.496], [6.688, 4.759, 10.844], [2.912, 2.463, 11.448], [6.095, 4.151, 5.733], [8.381, 7.001, 15.829], [1.507, 3.139, 6.119], [9.418, 0.23, 5.95], [2.092, 7.99, 10.08], [2.141, 4.634, 5.88], [0.182, 6.115, 5.942], [6.1, 3.368, 10.184], [10.441, 2.784, 5.787], [6.279, 2.517, 5.924], [1.749, 6.162, 6.272], [7.219, 9.412, 6.802], [8.988, 1.961, 7.873], [4.01, 1.699, 12.311], [2.204, 10.243, 10.978], [2.459, 2.173, 5.222], [8.832, 9.543, 6.903], [1.302, 5.597, 13.172], [2.697, 8.461, 12.802], [8.272, 7.854, 10.392], [3.895, 5.878, 13.636], [9.32, 8.074, 6.507], [2.61, 7.685, 8.592], [4.846, 8.746, 6.263], [6.202, 2.205, 7.522], [6.778, 5.261, 6.724], [7.62, 5.216, 13.554], [9.443, 6.507, 6.878], [10.542, 1.092, 9.974], [7.976, 9.297, 13.049], [1.699, 2.822, 7.714], [9.465, 6.393, 8.51], [7.808, 2.2, 5.472], [10.385, 6.171, 12.684], [5.786, 6.137, 10.595], [3.26, 8.761, 6.04], [10.317, 6.352, 11.084], [5.09, 1.649, 5.207], [9.194, 1.832, 6.248], [2.874, 1.959, 9.904], [2.867, 8.799, 11.278], [9.324, 9.931, 8.401], [8.163, 5.15, 10.34], [3.969, 6.852, 8.906], [2.619, 8.9, 7.517], [6.53, 4.688, 8.224], [-0.15, 10.171, 12.194], [2.743, 4.819, 13.227], [3.077, 2.262, 8.35], [6.088, 8.315, 7.169], [6.265, 6.781, 6.679], [9.043, 6.485, 10.068], [1.451, 1.882, 12.072], [3.602, 1.123, 5.692], [2.903, 4.066, 11.754], [8.343, 5.433, 6.379], [1.749, 6.509, 7.88], [10.196, 7.704, 13.389], [1.647, 9.761, 15.965], [5.746, 3.326, 8.601], [9.162, 0.888, 9.123], [5.118, 7.374, 9.853], [5.972, 8.356, 8.802], [3.092, 10.142, 5.19], [4.138, 3.494, 8.45], [6.95, 9.954, 15.798], [0.171, 8.217, 21.267], [0.22, 9.968, 23.222], [9.228, 10.092, 19.437], [1.586, 9.966, 21.747], [9.234, 8.488, 17.537], [9.331, 2.933, 19.197], [6.835, 2.96, 21.765], [10.352, 8.299, 19.253], [5.424, 1.214, 21.277], [5.197, 1.208, 19.196], [5.413, 7.099, 15.43], [9.426, 4.71, 22.857], [1.361, 4.614, 17.722], [8.279, 9.964, 23.287], [10.404, 4.75, 19.131], [6.543, 2.994, 19.527], [7.946, 4.709, 21.478], [2.966, 3.694, 14.397], [6.835, 6.46, 21.765], [3.022, 9.964, 23.281], [8.28, 6.464, 23.287], [1.586, 2.965, 21.744], [6.575, 10.009, 19.586], [5.17, 8.174, 19.131], [3.869, 1.094, 17.396], [7.157, 4.498, 14.912], [6.838, 9.962, 21.76], [1.319, 10.006, 19.563], [1.248, 8.107, 17.847], [5.465, 2.96, 23.237], [5.419, 4.709, 21.279], [1.585, 6.466, 21.746], [2.701, 8.217, 21.463], [6.57, 6.41, 19.605], [7.949, 8.212, 21.473], [9.425, 8.212, 22.857], [5.247, 4.706, 19.117], [4.061, 6.412, 19.259], [5.42, 8.205, 21.278], [8.279, 2.959, 23.29], [9.427, 1.213, 22.856], [5.466, 6.458, 23.238], [2.574, 9.869, 17.908], [0.169, 4.715, 21.265], [2.577, 2.974, 17.979], [7.18, 6.77, 13.342], [3.769, 8.241, 17.517], [0.222, 2.966, 23.222], [7.869, 6.456, 17.831], [4.012, 2.929, 19.345], [4.168, 4.714, 22.859], [5.464, 9.962, 23.228], [2.531, 6.395, 17.863], [0.884, 1.73, 14.885], [2.703, 1.214, 21.461], [1.3, 1.273, 17.601], [4.168, 8.213, 22.859], [1.313, 6.383, 19.612], [9.246, 1.011, 17.204], [10.397, 1.242, 19.159], [2.699, 4.718, 21.463], [0.221, 6.464, 23.223], [7.799, 9.964, 17.862], [0.174, 1.22, 21.265], [4.169, 1.212, 22.857], [3.861, 4.586, 17.379], [1.353, 2.908, 19.612], [7.952, 1.212, 21.47], [7.03, 8.015, 14.889], [3.022, 2.965, 23.274], [3.022, 6.467, 23.278], [5.004, 4.704, 15.312], [9.831, 9.736, 14.818], [6.497, 1.165, 17.612], [5.411, 0.644, 15.973], [6.481, 4.898, 17.512], [7.145, 9.487, 10.98], [0.276, 0.576, 15.939], [6.779, 4.403, 12.402], [9.262, 6.561, 19.346], [9.242, 5.201, 13.285], [9.149, 4.884, 17.516], [4.058, 9.962, 19.368], [6.65, 8.206, 17.759], [7.875, 3.074, 17.546], [3.484, 7.911, 14.763], [0.103, 7.803, 15.854], [2.052, 6.71, 15.887], [5.161, 2.217, 15.235], [4.275, 10.146, 14.981], [3.078, 1.484, 14.206], [4.548, 8.56, 10.884]]}, "notes_on_the_results": {"known_limit": "Where our DFT code holds a lanthanide's 4f shell in the core, it uses pslibrary's PAW files with an added f projector. That projector was set by agreement with VASP, so a repeat in VASP isn't wholly independent. "}, "run_times": ["melt and quench of 2 cells with the learned potential PET-MAD, 64 runs (165 atoms): 2,053 to 5,616 s each on 4 vCPUs (AMD EPYC, Intel Xeon).", "r²SCAN relaxation in our DFT code, 128 runs (165 atoms): 130 to 933 s each on 16 vCPUs (AMD EPYC, Intel Xeon).", "HSE06 single point in our DFT code, 4 runs (165 atoms): 661 to 766 s each on 16 vCPUs (AMD EPYC)."]}